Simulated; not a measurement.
{"formula": "Yb2PI", "space_group": "R-3m", "property": "Bader charges", "method": {"name": "r²SCAN+rVV10, with Bader's analysis of the density", "program": "our DFT code", "known_error": "In our tests on over 100 crystals, our DFT code's and VASP's mean charges of an element differed by 0.01 e in the median, and by about 0.3 e at most, in perchlorates, where our DFT code's match a calculation with all the electrons."}, "notes": ["A Bader charge is not an oxidation state: in a salt it's usually smaller, and in an alloy it also counts how the atoms share the space.", "Our own script averages the atoms' charges, and gives any maximum of the density on a bond between two like atoms of a non-metal or metalloid to those atoms.", "Electrons between the atoms, as in an electride, count as an atom's unless the density has a maximum there.", "The values leave out spin–orbit coupling.", "The remaining notes are on the crystal's structure and ground state.", "r²SCAN binds trivalent Yb too weakly, by about 0.6 eV for each Yb atom beyond its usual error, and divalent YbCl₂ by 0.4, in our tests against measurement."], "caution": "The crystal's structure or ground state is in some doubt; see the notes after the results.", "values": {"mean_charges_e": {"Yb": 1.43, "P": -1.98, "I": -0.87}, "mean_basin_volumes_Å3": {"Yb": 17.2, "P": 32.6, "I": 40.6}}, "structure": {"cell": {"a": 4.164, "c": 21.485}, "sites": [["Yb", "6c", 0, 0, 0.2677], ["P", "3a", 0, 0, 0], ["I", "3b", 0, 0, 0.5]], "relaxed_in": "r²SCAN+rVV10", "starting_structure": "a calculated one from the Alexandria database"}, "ground_state": {"method": "r²SCAN+rVV10", "program": "our DFT code", "energy_above_hull_meV_per_atom": 0, "magnetic_order": "none"}, "notes_on_the_results": {"notes": ["The remaining notes are on the crystal's structure and ground state.", "r²SCAN puts ytterbium's filled 4f states too high, which often closes a gap. In that functional the crystal's electrons nearly fill whole bands, so the real one may well be a semiconductor.", "Spin–orbit coupling takes the ground state's density of states at the Fermi level from 0.68 to 3.54 per eV per atom. So large a change may come from a sharp peak, and is then unreliable."]}, "run_times": {"this_property": ["Our DFT code, r²SCAN+rVV10 single point with Bader charges (4 atoms, 2,048 k-points): 39 s on 4 vCPUs (Intel Xeon)."]}}